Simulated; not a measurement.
{"formula": "BeAl2O4", "space_group": "Pnma", "property": "relaxed structure and ground state", "method": {"name": "r²SCAN+D4", "program": "dft", "in_general": "The crystal is relaxed with density functional theory in a plane-wave PAW code, using r²SCAN+D4, with spin. That is r²SCAN, a meta-GGA functional, with the D4 correction for dispersion forces. DFT starts from a learned potential's guess (PET-MAD or PET-OMat) where that lies near the starting structure, and from the starting structure too where the guess goes far. A few collinear magnetic orders are tried wherever a moment survives, and the relaxation keeps the starting symmetry unless such an order lowers it. All this is at 0 K, for perfectly ordered crystals, without zero-point energy, spin–orbit coupling or a Hubbard U. D4 adds an attraction between pairs of atoms, whose strength goes by their elements, their numbers of neighbours and their estimated charges, and a term for triples. For many elements the pairs' strength can change abruptly with the number of neighbours, which put steps of up to 40 meV per atom in the energies of their measured crystals as we scaled the cells. Such steps turned up with Be, Na, Mg, K, Ca, Cr, Mn, Fe, Co, Ni, Rb, Sr, Tc, Ru, Pd, In, Sn, Cs, Ba, Eu, Re, Os, Tl and Pb, though seldom with some of them. Smaller ones, of up to about 7 meV per atom, also turned up with some of the other elements, most often Mo and W."}, "notes": ["The dispersion term of r²SCAN+D4 can change abruptly with an atom's number of neighbours. As we scaled measured crystals' cells, this put steps of up to 23 meV per atom in the energies of some with Be. We didn't check this crystal or its elements' references for such a step. One could make its cell and energy wrong."], "values": {"volume_Å3_per_atom": 8.07, "density_g_per_cm3": 3.73, "formation_energy_eV_per_atom": -3.282, "band_gap_eV": 7.44, "least_direct_gap_eV": 7.44, "magnetic_order": "none"}, "structure": {"cell": {"a": 9.378, "b": 5.459, "c": 4.412}, "sites": [["Be", "4c", 0.0926, 0.25, 0.4327], ["Al", "4a", 0, 0, 0], ["Al", "4c", 0.2725, 0.25, 0.9948], ["O", "4c", 0.0902, 0.25, 0.7864], ["O", "4c", 0.4332, 0.25, 0.2409], ["O", "8d", 0.1634, 0.0156, 0.2567]], "relaxed_in": "r²SCAN+D4", "starting_structure": "a measured one from the Crystallography Open Database", "before_relaxation": {"space_group": "Pnma", "cell": {"a": 9.396, "b": 5.471, "c": 4.424}, "sites": [["Be", "4c", 0.0929, 0.25, 0.4333], ["Al", "4a", 0, 0, 0], ["Al", "4c", 0.2731, 0.25, 0.9949], ["O", "4c", 0.0901, 0.25, 0.7874], ["O", "4c", 0.433, 0.25, 0.2422], ["O", "8d", 0.1631, 0.0154, 0.2568]]}}, "measured": ["Measured at 298 K: a = 9.396 Å, b = 5.471 Å and c = 4.424 Å (Hazen and Finger, Physics and Chemistry of Minerals, 1987; COD 9005861). The relaxed volume is 0.7% smaller. In the measured cell, the relaxed fractional coordinates put every atom within 0.01 Å of its measured place."], "notes_on_the_results": {"notes": ["Relaxed BeAl₂O₄: space group Pnma, 28 atoms in the primitive cell, 8.07 Å³ per atom, 3.73 g/cm³", "Neighbours: Be has 4 O (1 at 1.56, 2 at 1.64 and 1 at 1.68 Å) [BeO₄ tetrahedron, angles 98 to 119°]. Al1 has 6 O (2 at 1.86, 2 at 1.89 and 2 at 1.91 Å) [AlO₆ octahedron, angles 83 to 97°]. Al2 has 6 O at 1.86 to 2.01 Å [AlO₆ octahedron, angles 79 to 100°]. O1 has 1 Be at 1.56 Å and 3 Al (2 at 1.86 and 1 at 1.94 Å). O2 has 1 Be at 1.68 Å and 3 Al (1 at 1.86 and 2 at 1.89 Å). O3 has 1 Be at 1.64 Å and 3 Al (1 at 1.89, 1 at 1.91 and 1 at 2.01 Å). The shortest Be–Al distance is 2.50 Å, Al–Al 2.73 Å and Be–Be 3.29 Å.", "Formation energy: −3.282 eV per atom, from hcp Be (space group P6_3/mmc), fcc Al (space group Fm-3m) and O₂ molecules.", "Magnetism: no moments survive from a start with parallel spins.", "Band gap (r²SCAN+D4): 7.44 eV, direct, at Γ."]}, "run_times": {"this_calculation": ["r²SCAN+D4 single point (28 atoms, 48 k-points, spin-polarised): 73 s on 4 vCPUs (Intel Xeon).", "r²SCAN+D4 single point (28 atoms, 180 k-points): 11 s on 16 vCPUs (Intel Xeon).", "r²SCAN+D4 relaxation (28 atoms, 48 k-points, 5 steps): 14 s on 16 vCPUs (Intel Xeon).", "r²SCAN+D4 single point with band energies (28 atoms, 48 k-points, bands at 86 k-points): 23 s on 16 vCPUs (Intel Xeon).", "r²SCAN+D4 single point with band energies (28 atoms, 48 k-points, bands at 4 k-points): 11 s on 4 vCPUs (Intel Xeon).", "Together these used 18 vCPU-minutes."]}}